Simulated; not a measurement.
{"formula": "Sr2LaIrO6", "space_group": "P2_1/c", "property": "plasma frequency and Fermi velocity", "method": {"name": "r²SCAN", "program": "The DFT code and BoltzTraP2 26.3.1", "known_error": "In our tests on 28 metals, its plasma frequencies missed the measured ones by 13% in the median and were mostly too high, most of all in the magnets Fe and FeSn, at 1.7 and 2.6 times the measured."}, "notes": ["BoltzTraP2 interpolated the bands from 534 irreducible k-points. The sums over the Fermi surface are at 300 K, without spin–orbit coupling. The plasma frequency is Drude's, unscreened. All electrons are taken to have one mean free path λ, which isn't calculated. Correlations that make electrons heavier are left out.", "These are the figures of the magnetic order that is given, and can change much with that order.", "The remaining notes are on the crystal's structure and ground state.", "Without a U, r²SCAN can turn an insulating oxide or halide with moments into a metal.", "The magnetic orders were compared without spin–orbit coupling, which is strong on Ir, and can change which is lowest.", "r²SCAN can give a metal moments that are too large, or that the real one lacks, and can choose the wrong order."], "caution": "Some of these results are doubtful; see the notes after them.", "structure": {"cell": {"a": 5.883, "b": 5.994, "c": 10.114, "beta": 124.29}, "sites": [["Sr", "4e", 0.2676, 0.0473, 0.7526], ["La", "2a", 0, 0, 0], ["Ir", "2d", 0.5, 0, 0.5], ["O", "4e", 0.1835, 0.0284, 0.2761], ["O", "4e", 0.279, 0.6878, 0.0463], ["O", "4e", 0.3702, 0.2296, 0.0528]], "relaxed_in": "r²SCAN", "starting_structure": "a calculated one from the Alexandria database"}, "values": {"plasma_frequency_eV": 0.8, "rms_fermi_velocity_1e5_m_per_s": 1.22, "resistivity_times_mean_free_path_1e-16_ohm_m2": 106, "lowest_plasma_frequency_eV": 0.7, "highest_plasma_frequency_eV": 0.86, "resistivity_times_mean_free_path_along_best_axis_1e-16_ohm_m2": 89.8, "resistivity_times_mean_free_path_along_worst_axis_1e-16_ohm_m2": 139, "spin_polarisation_of_current_percent": -100}, "ground_state": {"method": "r²SCAN", "program": "dft", "energy_above_hull_meV_per_atom": 34, "magnetic_order": "ferromagnetic"}, "notes_on_the_results": {"notes": ["The plasma frequency is 0.86 eV at 4° from c, 0.83 along b and 0.70 at 4° from the normal to the bc plane, with a root mean square of 0.80.", "The resistivity times λ is 89.8 × 10⁻¹⁶ Ω m² at 8° from c, 99.0 along b and 139 at 8° from the normal to the bc plane, with a harmonic mean of 106.", "The mean plasma frequency is 0.00 eV for the majority spin and 0.80 eV for the minority spin, which add in squares. In these sums the two spins have 0.00 and 0.24 states per eV and atom. With one relaxation time, the current's spin polarisation is 100%, in favour of the minority spin.", "In this method it has few carriers, whose number rests on a slight overlap of the bands, so these figures are only rough.", "The remaining notes are on the crystal's structure and ground state.", "By the formula's charges, its Ir has four 5d electrons, and in an octahedron spin–orbit coupling usually leaves such an ion with no moment (J = 0). So the real crystal may well have no moments on Ir, and no order of them. In our tests K₂OsBr₆ and Ba₂YIrO₆ kept their moments even with the coupling, though both are really non-magnetic (Warzanowski et al., doi:10.1103/PhysRevB.108.125120, 2023; and Hammerath et al., arXiv:1707.06027, 2017)."]}, "run_times": {"this_property": ["r²SCAN single point with band energies, 5 runs (20 atoms, 480 k-points, spin-polarised): from 63 s (bands at 215 k-points) to 91 s (bands at 534 k-points) on 16 vCPUs (AMD EPYC), summing to 6.6 min.", "BoltzTraP2, band interpolation and Boltzmann transport, 3 runs (20 atoms, 8 bands): from 3 s (78 irreducible k-points) to 3 s (534 irreducible k-points) on 4 vCPUs (AMD EPYC), summing to 9 s.", "Together these used 1.8 vCPU-hours."]}}